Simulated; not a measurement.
{"formula": "C18H10F2N2O", "space_group": "P-1", "property": "orbital make-up of the electronic states", "method": {"name": "r²SCAN+rVV10, with Löwdin's projections of the states", "program": "our DFT code", "known_error": "In our tests on 61 crystals, our DFT code and VASP agreed within 0.05 eV on a centre and 1 point on a share nine times in ten, but another choice of orbitals often changes a share by 10 to 60% of itself, and typically moves a centre by 0.1 eV, or by 0.3 for an early metal's d and 0.7 for a metal's p."}, "notes": ["Our DFT code projects the states on free atoms' orbitals, made orthogonal by Löwdin's method, and our own script averages over energy, so counts and shares are approximate.", "A shell's centre is the mean energy of the middle 80% of its filled states, over all its element's atoms, and its marks are the means around their 10% and 90% points. Its count includes its share of the bonds, so a formally empty shell has one too.", "Energies are from the valence-band top, and states are counted down to −12 eV. A shell may have gaps between its marks, so its centre is a mean and needn't be a level. Weight in a distant band can pull a mark far out, and the centre too.", "The shares of the highest filled and the lowest empty state are means over any states that are degenerate with them. Those within 0.3 eV can differ, since a flatter band nearby can outweigh that state.", "The rest of the states lies in shells that aren't named, such as most elements' outer s, or in no orbital, as between the atoms.", "The remaining notes are on the crystal's structure and ground state.", "In a crystal of molecules, the gap in r²SCAN+rVV10 was typically 35 to 45% narrower than by G₀W₀ in our tests."], "caution": "Some of these results are doubtful; see the notes after them.", "values": {"filled_shells": {"C 2p": {"electrons_per_atom": 2.7, "centre_eV": -4.92, "lower_mark_eV": -9.8, "upper_mark_eV": -0.8}, "H 1s": {"electrons_per_atom": 0.7, "centre_eV": -5.75, "lower_mark_eV": -9.9, "upper_mark_eV": -3.1}, "O 2p": {"electrons_per_atom": 4.3, "centre_eV": -5.67, "lower_mark_eV": -10.0, "upper_mark_eV": -2.2}, "N 2p": {"electrons_per_atom": 3.6, "centre_eV": -3.37, "lower_mark_eV": -9.0, "upper_mark_eV": -0.6}, "F 2p": {"electrons_per_atom": 5.3, "centre_eV": -5.9, "lower_mark_eV": -9.1, "upper_mark_eV": -3.2}}, "shares_within_0.3_eV_of_the_valence_band_top_percent": {"C 2p": 84, "N 2p": 9, "F 2p": 4, "O 2p": 1, "the rest": 2}, "shares_within_0.3_eV_of_the_conduction_band_bottom_percent": {"C 2p": 83, "N 2p": 10, "O 2p": 2, "the rest": 4}, "shares_of_the_highest_filled_state_percent": {"C 2p": 84, "N 2p": 10, "F 2p": 3, "the rest": 2}, "shares_of_the_lowest_empty_state_percent": {"C 2p": 82, "N 2p": 10, "O 2p": 2, "the rest": 5}}, "structure": {"cell": {"a": 7.546, "b": 9.427, "c": 10.085, "alpha": 105.23, "beta": 103.58, "gamma": 96.65}, "sites": [["C", "2i", 0.0109, 0.2885, 0.3136], ["C", "2i", 0.0215, 0.7485, 0.1421], ["C", "2i", 0.0494, 0.754, 0.2845], ["C", "2i", 0.0614, 0.8817, 0.1105], ["C", "2i", 0.1194, 0.8912, 0.3892], ["C", "2i", 0.1564, 0.0188, 0.3475], ["C", "2i", 0.179, 0.2985, 0.4248], ["C", "2i", 0.2107, 0.6797, 0.8433], ["C", "2i", 0.2362, 0.1686, 0.4519], ["C", "2i", 0.2736, 0.4383, 0.517], ["C", "2i", 0.2818, 0.792, 0.7926], ["C", "2i", 0.3279, 0.6361, 0.948], ["C", "2i", 0.3807, 0.19, 0.5742], ["C", "2i", 0.4231, 0.4565, 0.6337], ["C", "2i", 0.4189, 0.1844, 0.0616], ["C", "2i", 0.4654, 0.8618, 0.8352], ["C", "2i", 0.477, 0.3298, 0.6625], ["C", "2i", 0.4864, 0.2935, 0.0053], ["H", "2i", 0.0203, 0.6524, 0.3132], ["H", "2i", 0.0295, 0.3557, 0.944], ["H", "2i", 0.0398, 0.8815, 0], ["H", "2i", 0.1445, 0.8991, 0.501], ["H", "2i", 0.2767, 0.5505, 0.9906], ["H", "2i", 0.2731, 0.1338, 0.0244], ["H", "2i", 0.3909, 0.3235, 0.9232], ["H", "2i", 0.406, 0.6628, 0.2485], ["H", "2i", 0.4938, 0.568, 0.7006], ["H", "2i", 0.4831, 0.0533, 0.2078], ["O", "2i", 0.1392, 0.8132, 0.6928], ["N", "2i", 0.023, 0.6303, 0.7719], ["N", "2i", 0.1256, 0.0142, 0.2096], ["F", "2i", 0.216, 0.562, 0.4949], ["F", "2i", 0.4359, 0.0703, 0.6085]], "relaxed_in": "r²SCAN+rVV10", "starting_structure": "a measured one from the Crystallography Open Database"}, "ground_state": {"method": "r²SCAN+rVV10", "program": "our DFT code", "energy_above_hull_meV_per_atom": 324, "magnetic_order": "none"}, "notes_on_the_results": {"notes": ["What a shell has below the lowest energy that is counted, as in the 2s bands of N, O and F, is left out, so its count can be short. That limit may run through a band here, so the marks and centres of O 2p may depend on it.", "The remaining notes are on the crystal's structure and ground state.", "Its volume ends 7% smaller than in the measured structure from which it began. The calculation leaves out thermal and zero-point expansion."]}, "run_times": {"this_property": ["Our DFT code, r²SCAN+rVV10 single point with density of states (66 atoms, 36 k-points, 336-point k-mesh for the density of states): 2.5 min on 16 vCPUs (AMD EPYC)."]}}